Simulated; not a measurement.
{"formula": "EuAg2SnS4", "space_group": "I222", "property": "Mössbauer parameters", "of": {"nucleus": "151Eu"}, "method": {"name": "r²SCAN", "program": "dft", "known_error": "In our tests its isomer shifts missed 26 measured ones by 1.3 mm/s on average, of a range of 14."}, "notes": ["The parameters are for atoms at rest. Velocities are for the γ ray of 21.54 keV. The coupling is eQVzz, for the ground level's tabulated quadrupole moment Q of +903 mb (Stone, IAEA, INDC(NDS)-0833, 2021).", "The isomer shift is against EuF₃, from the density at the nucleus by a straight line that is fitted to the measured shifts of 26 sites. It spreads the shifts of Eu(II) about half as widely again as they are measured. For Eu(III) it has held only in oxides and a fluoride. Beside Cl and Br, r²SCAN left that ion partly divalent, and its shift 4 mm/s too low. We haven't compared this nucleus's calculated couplings with measured ones.", "Spin–orbit coupling is left out, which can move the gradients at and beside Eu and Sn. In our tests it moved some heavy elements' by next to nothing, and Bi's in Bi₂Se₃ by over half.", "The gradients are those of the magnetic state, whose order, uneven filling of the orbitals or slight distortion can give a site a gradient or an asymmetry that the structure's symmetry forbids.", "The line was fitted to shifts from −13.6 to +0.8 mm/s, so one outside that range may be further off.", "The remaining notes are on the crystal's structure and ground state.", "r²SCAN can make the volume of a compound of divalent Eu 5% too small.", "r²SCAN puts europium's filled 4f states too high, so the real gap may be much wider than r²SCAN's.", "The ground state's two gaps alone don't show whether spin–orbit coupling has inverted the bands.", "With spin–orbit coupling a gap in r²SCAN is usually too narrow, unless the bands are inverted, so it needn't be nearer the real one than the gap without.", "r²SCAN can choose the wrong magnetic order, or give one to a crystal that really has none."], "caution": "The crystal's structure or ground state is in some doubt; see the notes after the results.", "values": {"sites": {"Eu": {"isomer_shift_mm_per_s": -14.3, "quadrupole_coupling_mm_per_s": -6.9, "Vzz_1e21_V_per_m2": -5.49, "asymmetry": 0.09, "Vzz_axis": "along c"}}}, "structure": {"cell": {"a": 6.927, "b": 7.088, "c": 7.686}, "sites": [["Ag", "4i", 0, 0, 0.3063], ["Eu", "2b", 0.5, 0, 0], ["Sn", "2d", 0, 0.5, 0], ["S", "8k", 0.2018, 0.3049, 0.1801]], "relaxed_in": "r²SCAN", "starting_structure": "a calculated one from the Open Quantum Materials Database"}, "ground_state": {"method": "r²SCAN", "program": "dft", "energy_above_hull_meV_per_atom": 42, "magnetic_order": "antiferromagnetic", "kind_of_order_is_decided_in_this_method": false}, "notes_on_the_results": {"notes": ["No hyperfine field is given, since in our tests at Eu and Gd its contact part was 3 to 8 times the whole measured field.", "The remaining notes are on the crystal's structure and ground state.", "The magnetic order is undecided, since the lowest states are too close to rank with confidence."]}, "run_times": {"this_property": ["r²SCAN single point with electric field gradients (16 atoms, 96 k-points, spin-polarised): 30 s on 16 vCPUs (Intel Xeon)."]}}